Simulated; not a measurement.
{"series": "Quadrupole couplings: pairs of H in oxygen vacancies in amorphous In–Ga–Zn oxide (In:Ga:Zn = 1:1:2)", "what_changes": "the site", "about": "These values are gathered from the members' own records, and the series may have further members that aren't given here. A pair of members is compared in the methods that have both. The methods disagree on it if two put it in opposite orders, each by more than any stated margin, and it's otherwise too close to tell if one is within that margin. Signs are counted likewise. A percentage is null where the mean size is within the margin. Agreement between methods doesn't show that they're right.", "quantities": [{"quantity": "the size of ²H's C_Q at an H on metal at charge +2, in MHz", "methods_and_checks": ["Plane-wave PAW DFT in VASP 6.6.1, with the potentials In_d, Ga_d_GW, Zn, O and H, at 450 eV, in a periodic amorphous cell of about 72 metal atoms, made self-consistent at the one k-point (¼, ¼, ¼). Each run begins with a rough one in PBEsol, which in a charged cell gives a BRMIX warning, as it starts from neutral atoms. Every run is a single point at a structure that r²SCAN relaxed in our DFT code, in a cell that a learned potential had quenched. A defect's structure is a minimum from a search about one site. It needn't be the lowest there, nor its charge the stable one. The cell has one defect for about 100 O, and a uniform background cancels any charge. Its O are matched to the perfect film's by the least movement, which also names any vacant site, and a distance from the defect is from the nearest of that site and its H. r²SCAN and LAK are meta-GGAs, and HSE06 is a screened hybrid. A quadrupole coupling, as NMR sees it, is C_Q = eQV_zz/h, where V_zz is the largest principal value in size of the electric field gradient at the nucleus, with the atoms at rest and no spin. η is that tensor's asymmetry, from 0 to 1, and near 1 the sign of C_Q means little. Q is 2.85783 for ²H, −25.58 for ¹⁷O, 772 for ¹¹⁵In, 107 for ⁷¹Ga and 122 for ⁶⁷Zn, in mb (Pyykkö, Mol. Phys. 116, 1328, 2018), the last good to 8%. The cores are frozen, so their polarisation is left out. The atoms described are any H, any hydroxyl's O, the nearest metal to any H on metal and, where electrons are trapped, the nearby metal or pair of metals whose spheres gain most s electrons in r²SCAN. Beside an H, those must also match the metals that hold the electrons in our DFT code. If that leaves no O or no metal, the most changed one is added, which is that within 4 Å whose 1s level the defect moves most, up or down. In, Ga and Zn count as bonded to O within 2.65, 2.35 and 2.5 Å, and to H within 2.45, 2.2 and 2.25, and H to O within 1.3. Against PySCF's r²SCAN with all electrons in 11 small molecules, the gradients at In, Ga and Zn were on average 10 to 12% too small with the usual potentials, and 2 to 4% with semicore ones, which free the next s and p shells. With either they were about 4% too small at O, and 3% too large at H. In four cells of amorphous InGaZnO₄, semicore potentials raised In's by 10%, Ga's by 9% and Zn's by 4%. No value here is corrected for that. In five defects' cells with the usual potentials, a cutoff of 600 eV or four k-points moved an element's in r²SCAN by under 1% on average. No larger cell was tried, and no second code has repeated a film. Against seven measured couplings of Zn, Ga and O in crystalline oxides and hydroxides, r²SCAN's median miss was 20%, which misses our bar of 15%, LAK's 20% and HSE06's 18%. r²SCAN's were 20 to 26% too small at three Ga, 43% at the one Zn, and up to 17% too large at three O. With semicore potentials, which we tried afterwards, its median miss was 18%. We found none at In or H, or in a film."], "members": [{"member": "cell 1, site 73, H 161 (In)", "r²SCAN": 0.066, "LAK": 0.069, "HSE06": 0.066}, {"member": "cell 2, site 126, H 161 (In2Zn)", "r²SCAN": 0.032, "LAK": 0.034, "HSE06": 0.034}, {"member": "cell 3, site 109, H 161 (InZn)", "r²SCAN": 0.046, "LAK": 0.047, "HSE06": 0.048}, {"member": "cell 4, site 136, H 161 (InZn)", "note": "Its form leaves a lasting rearrangement of the film.", "r²SCAN": 0.053, "LAK": 0.055, "HSE06": 0.054}, {"member": "cell 5, site 81, H 161 (InZn2)", "r²SCAN": 0.041, "LAK": 0.042, "HSE06": 0.043}, {"member": "cell 6, site 116, H 161 (InZn2)", "r²SCAN": 0.041, "LAK": 0.043, "HSE06": 0.042}, {"member": "cell 7, site 108, H 161 (GaZn)", "r²SCAN": 0.061, "LAK": 0.064, "HSE06": 0.063}, {"member": "cell 8, site 133, H 161 (In2Zn)", "r²SCAN": 0.038, "LAK": 0.04, "HSE06": 0.039}], "agreement": {"margin": 0.002, "all methods": {"on_each_member's_sign": {"agree": 8, "disagree": 0}, "on_each_pair's_order": {"agree": 26, "disagree": 0, "too_close_to_tell": 2}}, "LAK against r²SCAN": {"on_each_member's_sign": {"agree": 8, "disagree": 0}, "on_each_pair's_order": {"agree": 26, "disagree": 0, "too_close_to_tell": 2}, "mean_difference": 0.002, "mean_absolute_difference_as_percent_of_the_mean_size": 4.2, "mean_absolute_difference_in_changes_between_members_as_percent_of_their_mean_size": 6.1}, "HSE06 against r²SCAN": {"on_each_member's_sign": {"agree": 8, "disagree": 0}, "on_each_pair's_order": {"agree": 27, "disagree": 0, "too_close_to_tell": 1}, "mean_difference": 0.00138, "mean_absolute_difference_as_percent_of_the_mean_size": 2.9, "mean_absolute_difference_in_changes_between_members_as_percent_of_their_mean_size": 5.8}}}, {"quantity": "the size of ²H's C_Q at an H on metal at charge 0, in MHz", "methods_and_checks": ["Plane-wave PAW DFT in VASP 6.6.1, with the potentials In_d, Ga_d_GW, Zn, O and H, at 450 eV, in a periodic amorphous cell of about 72 metal atoms, made self-consistent at the one k-point (¼, ¼, ¼). Each run begins with a rough one in PBEsol, which in a charged cell gives a BRMIX warning, as it starts from neutral atoms. Every run is a single point at a structure that r²SCAN relaxed in our DFT code, in a cell that a learned potential had quenched. A defect's structure is a minimum from a search about one site. It needn't be the lowest there, nor its charge the stable one. The cell has one defect for about 100 O, and a uniform background cancels any charge. Its O are matched to the perfect film's by the least movement, which also names any vacant site, and a distance from the defect is from the nearest of that site and its H. r²SCAN and LAK are meta-GGAs, and HSE06 is a screened hybrid. A quadrupole coupling, as NMR sees it, is C_Q = eQV_zz/h, where V_zz is the largest principal value in size of the electric field gradient at the nucleus, with the atoms at rest and no spin. η is that tensor's asymmetry, from 0 to 1, and near 1 the sign of C_Q means little. Q is 2.85783 for ²H, −25.58 for ¹⁷O, 772 for ¹¹⁵In, 107 for ⁷¹Ga and 122 for ⁶⁷Zn, in mb (Pyykkö, Mol. Phys. 116, 1328, 2018), the last good to 8%. The cores are frozen, so their polarisation is left out. The atoms described are any H, any hydroxyl's O, the nearest metal to any H on metal and, where electrons are trapped, the nearby metal or pair of metals whose spheres gain most s electrons in r²SCAN. Beside an H, those must also match the metals that hold the electrons in our DFT code. If that leaves no O or no metal, the most changed one is added, which is that within 4 Å whose 1s level the defect moves most, up or down. In, Ga and Zn count as bonded to O within 2.65, 2.35 and 2.5 Å, and to H within 2.45, 2.2 and 2.25, and H to O within 1.3. Against PySCF's r²SCAN with all electrons in 11 small molecules, the gradients at In, Ga and Zn were on average 10 to 12% too small with the usual potentials, and 2 to 4% with semicore ones, which free the next s and p shells. With either they were about 4% too small at O, and 3% too large at H. In four cells of amorphous InGaZnO₄, semicore potentials raised In's by 10%, Ga's by 9% and Zn's by 4%. No value here is corrected for that. In five defects' cells with the usual potentials, a cutoff of 600 eV or four k-points moved an element's in r²SCAN by under 1% on average. No larger cell was tried, and no second code has repeated a film. Against seven measured couplings of Zn, Ga and O in crystalline oxides and hydroxides, r²SCAN's median miss was 20%, which misses our bar of 15%, LAK's 20% and HSE06's 18%. r²SCAN's were 20 to 26% too small at three Ga, 43% at the one Zn, and up to 17% too large at three O. With semicore potentials, which we tried afterwards, its median miss was 18%. We found none at In or H, or in a film."], "members": [{"member": "cell 1, site 73, H 161 (InZn)", "r²SCAN": 0.068, "LAK": 0.07, "HSE06": 0.071}, {"member": "cell 1, site 73, H 162 (InZn)", "r²SCAN": 0.087, "LAK": 0.09, "HSE06": 0.089}, {"member": "cell 2, site 126, H 161 (InZn)", "note": "Its form leaves a lasting rearrangement of the film.", "r²SCAN": 0.056, "LAK": 0.059, "HSE06": 0.056}, {"member": "cell 2, site 126, H 162 (InZn)", "note": "Its form leaves a lasting rearrangement of the film.", "r²SCAN": 0.061, "LAK": 0.063, "HSE06": 0.063}, {"member": "cell 3, site 109, H 161 (InZn)", "r²SCAN": 0.084, "LAK": 0.087, "HSE06": 0.086}, {"member": "cell 3, site 109, H 162 (InZn)", "r²SCAN": 0.069, "LAK": 0.072, "HSE06": 0.071}, {"member": "cell 4, site 136, H 161 (InZn)", "note": "Its form leaves a lasting rearrangement of the film.", "r²SCAN": 0.051, "LAK": 0.053, "HSE06": 0.052}, {"member": "cell 4, site 136, H 162 (GaZn)", "note": "Its form leaves a lasting rearrangement of the film.", "r²SCAN": 0.067, "LAK": 0.07, "HSE06": 0.067}, {"member": "cell 5, site 81, H 161 (InZn)", "r²SCAN": 0.057, "LAK": 0.059, "HSE06": 0.059}, {"member": "cell 5, site 81, H 162 (InZn2)", "r²SCAN": 0.056, "LAK": 0.057, "HSE06": 0.058}, {"member": "cell 6, site 116, H 161 (Zn2)", "r²SCAN": 0.069, "LAK": 0.071, "HSE06": 0.073}, {"member": "cell 6, site 116, H 162 (InZn)", "r²SCAN": 0.06, "LAK": 0.063, "HSE06": 0.061}, {"member": "cell 7, site 108, H 161 (Zn2)", "r²SCAN": 0.063, "LAK": 0.065, "HSE06": 0.065}, {"member": "cell 7, site 108, H 162 (GaZn)", "r²SCAN": 0.075, "LAK": 0.078, "HSE06": 0.077}, {"member": "cell 8, site 133, H 161 (InZn)", "r²SCAN": 0.053, "LAK": 0.055, "HSE06": 0.055}, {"member": "cell 8, site 133, H 162 (In)", "r²SCAN": 0.059, "LAK": 0.061, "HSE06": 0.06}], "agreement": {"margin": 0.002, "all methods": {"on_each_member's_sign": {"agree": 16, "disagree": 0}, "on_each_pair's_order": {"agree": 98, "disagree": 0, "too_close_to_tell": 22}}, "LAK against r²SCAN": {"on_each_member's_sign": {"agree": 16, "disagree": 0}, "on_each_pair's_order": {"agree": 102, "disagree": 0, "too_close_to_tell": 18}, "mean_difference": 0.00237, "mean_absolute_difference_as_percent_of_the_mean_size": 3.7, "mean_absolute_difference_in_changes_between_members_as_percent_of_their_mean_size": 5.5}, "HSE06 against r²SCAN": {"on_each_member's_sign": {"agree": 16, "disagree": 0}, "on_each_pair's_order": {"agree": 101, "disagree": 0, "too_close_to_tell": 19}, "mean_difference": 0.00175, "mean_absolute_difference_as_percent_of_the_mean_size": 2.7, "mean_absolute_difference_in_changes_between_members_as_percent_of_their_mean_size": 8.9}}}, {"quantity": "the size of ²H's C_Q at a hydroxyl's H at charge +2, in MHz", "methods_and_checks": ["Plane-wave PAW DFT in VASP 6.6.1, with the potentials In_d, Ga_d_GW, Zn, O and H, at 450 eV, in a periodic amorphous cell of about 72 metal atoms, made self-consistent at the one k-point (¼, ¼, ¼). Each run begins with a rough one in PBEsol, which in a charged cell gives a BRMIX warning, as it starts from neutral atoms. Every run is a single point at a structure that r²SCAN relaxed in our DFT code, in a cell that a learned potential had quenched. A defect's structure is a minimum from a search about one site. It needn't be the lowest there, nor its charge the stable one. The cell has one defect for about 100 O, and a uniform background cancels any charge. Its O are matched to the perfect film's by the least movement, which also names any vacant site, and a distance from the defect is from the nearest of that site and its H. r²SCAN and LAK are meta-GGAs, and HSE06 is a screened hybrid. A quadrupole coupling, as NMR sees it, is C_Q = eQV_zz/h, where V_zz is the largest principal value in size of the electric field gradient at the nucleus, with the atoms at rest and no spin. η is that tensor's asymmetry, from 0 to 1, and near 1 the sign of C_Q means little. Q is 2.85783 for ²H, −25.58 for ¹⁷O, 772 for ¹¹⁵In, 107 for ⁷¹Ga and 122 for ⁶⁷Zn, in mb (Pyykkö, Mol. Phys. 116, 1328, 2018), the last good to 8%. The cores are frozen, so their polarisation is left out. The atoms described are any H, any hydroxyl's O, the nearest metal to any H on metal and, where electrons are trapped, the nearby metal or pair of metals whose spheres gain most s electrons in r²SCAN. Beside an H, those must also match the metals that hold the electrons in our DFT code. If that leaves no O or no metal, the most changed one is added, which is that within 4 Å whose 1s level the defect moves most, up or down. In, Ga and Zn count as bonded to O within 2.65, 2.35 and 2.5 Å, and to H within 2.45, 2.2 and 2.25, and H to O within 1.3. Against PySCF's r²SCAN with all electrons in 11 small molecules, the gradients at In, Ga and Zn were on average 10 to 12% too small with the usual potentials, and 2 to 4% with semicore ones, which free the next s and p shells. With either they were about 4% too small at O, and 3% too large at H. In four cells of amorphous InGaZnO₄, semicore potentials raised In's by 10%, Ga's by 9% and Zn's by 4%. No value here is corrected for that. In five defects' cells with the usual potentials, a cutoff of 600 eV or four k-points moved an element's in r²SCAN by under 1% on average. No larger cell was tried, and no second code has repeated a film. Against seven measured couplings of Zn, Ga and O in crystalline oxides and hydroxides, r²SCAN's median miss was 20%, which misses our bar of 15%, LAK's 20% and HSE06's 18%. r²SCAN's were 20 to 26% too small at three Ga, 43% at the one Zn, and up to 17% too large at three O. With semicore potentials, which we tried afterwards, its median miss was 18%. We found none at In or H, or in a film."], "members": [{"member": "cell 1, site 73, H 162 (InZn2)", "r²SCAN": 0.299, "LAK": 0.3, "HSE06": 0.301}, {"member": "cell 2, site 126, H 162 (InZn)", "r²SCAN": 0.273, "LAK": 0.273, "HSE06": 0.275}, {"member": "cell 3, site 109, H 162 (GaZn)", "r²SCAN": 0.242, "LAK": 0.241, "HSE06": 0.243}, {"member": "cell 4, site 136, H 162 (GaZn2)", "note": "Its form leaves a lasting rearrangement of the film.", "r²SCAN": 0.208, "LAK": 0.207, "HSE06": 0.209}, {"member": "cell 5, site 81, H 162 (InZn2)", "r²SCAN": 0.306, "LAK": 0.308, "HSE06": 0.308}, {"member": "cell 6, site 116, H 162 (InZn2)", "r²SCAN": 0.202, "LAK": 0.201, "HSE06": 0.202}, {"member": "cell 7, site 108, H 162 (In2)", "r²SCAN": 0.3, "LAK": 0.301, "HSE06": 0.301}, {"member": "cell 8, site 133, H 162 (InZn2)", "r²SCAN": 0.237, "LAK": 0.236, "HSE06": 0.237}], "agreement": {"margin": 0.002, "all methods": {"on_each_member's_sign": {"agree": 8, "disagree": 0}, "on_each_pair's_order": {"agree": 27, "disagree": 0, "too_close_to_tell": 1}}, "LAK against r²SCAN": {"on_each_member's_sign": {"agree": 8, "disagree": 0}, "on_each_pair's_order": {"agree": 27, "disagree": 0, "too_close_to_tell": 1}, "mean_difference": 0.0, "mean_absolute_difference_as_percent_of_the_mean_size": 0.4, "mean_absolute_difference_in_changes_between_members_as_percent_of_their_mean_size": 2.7}, "HSE06 against r²SCAN": {"on_each_member's_sign": {"agree": 8, "disagree": 0}, "on_each_pair's_order": {"agree": 27, "disagree": 0, "too_close_to_tell": 1}, "mean_difference": 0.00113, "mean_absolute_difference_as_percent_of_the_mean_size": 0.4, "mean_absolute_difference_in_changes_between_members_as_percent_of_their_mean_size": 1.9}}}, {"quantity": "the size of ¹¹⁵In's C_Q at the nearest metal to an H on metal at charge 0, in MHz", "methods_and_checks": ["Plane-wave PAW DFT in VASP 6.6.1, with the potentials In_d, Ga_d_GW, Zn, O and H, at 450 eV, in a periodic amorphous cell of about 72 metal atoms, made self-consistent at the one k-point (¼, ¼, ¼). Each run begins with a rough one in PBEsol, which in a charged cell gives a BRMIX warning, as it starts from neutral atoms. Every run is a single point at a structure that r²SCAN relaxed in our DFT code, in a cell that a learned potential had quenched. A defect's structure is a minimum from a search about one site. It needn't be the lowest there, nor its charge the stable one. The cell has one defect for about 100 O, and a uniform background cancels any charge. Its O are matched to the perfect film's by the least movement, which also names any vacant site, and a distance from the defect is from the nearest of that site and its H. r²SCAN and LAK are meta-GGAs, and HSE06 is a screened hybrid. A quadrupole coupling, as NMR sees it, is C_Q = eQV_zz/h, where V_zz is the largest principal value in size of the electric field gradient at the nucleus, with the atoms at rest and no spin. η is that tensor's asymmetry, from 0 to 1, and near 1 the sign of C_Q means little. Q is 2.85783 for ²H, −25.58 for ¹⁷O, 772 for ¹¹⁵In, 107 for ⁷¹Ga and 122 for ⁶⁷Zn, in mb (Pyykkö, Mol. Phys. 116, 1328, 2018), the last good to 8%. The cores are frozen, so their polarisation is left out. The atoms described are any H, any hydroxyl's O, the nearest metal to any H on metal and, where electrons are trapped, the nearby metal or pair of metals whose spheres gain most s electrons in r²SCAN. Beside an H, those must also match the metals that hold the electrons in our DFT code. If that leaves no O or no metal, the most changed one is added, which is that within 4 Å whose 1s level the defect moves most, up or down. In, Ga and Zn count as bonded to O within 2.65, 2.35 and 2.5 Å, and to H within 2.45, 2.2 and 2.25, and H to O within 1.3. Against PySCF's r²SCAN with all electrons in 11 small molecules, the gradients at In, Ga and Zn were on average 10 to 12% too small with the usual potentials, and 2 to 4% with semicore ones, which free the next s and p shells. With either they were about 4% too small at O, and 3% too large at H. In four cells of amorphous InGaZnO₄, semicore potentials raised In's by 10%, Ga's by 9% and Zn's by 4%. No value here is corrected for that. In five defects' cells with the usual potentials, a cutoff of 600 eV or four k-points moved an element's in r²SCAN by under 1% on average. No larger cell was tried, and no second code has repeated a film. Against seven measured couplings of Zn, Ga and O in crystalline oxides and hydroxides, r²SCAN's median miss was 20%, which misses our bar of 15%, LAK's 20% and HSE06's 18%. r²SCAN's were 20 to 26% too small at three Ga, 43% at the one Zn, and up to 17% too large at three O. With semicore potentials, which we tried afterwards, its median miss was 18%. We found none at In or H, or in a film."], "members": [{"member": "cell 1, site 73, In 11 (4 O and 1 H)", "r²SCAN": 278.0, "LAK": 275.0, "HSE06": 291.0}, {"member": "cell 2, site 126, In 17 (4 O and 1 H)", "note": "Its form leaves a lasting rearrangement of the film.", "r²SCAN": 447.0, "LAK": 442.0, "HSE06": 469.0}, {"member": "cell 3, site 109, In 16 (5 O and 1 H)", "r²SCAN": 346.0, "LAK": 345.0, "HSE06": 362.0}, {"member": "cell 4, site 136, In 9 (3 O and 1 H)", "note": "Its form leaves a lasting rearrangement of the film.", "r²SCAN": 193.0, "LAK": 188.0, "HSE06": 202.0}, {"member": "cell 5, site 81, In 10 (4 O and 2 H)", "r²SCAN": 242.0, "LAK": 243.0, "HSE06": 252.0}, {"member": "cell 6, site 116, In 6 (4 O and 1 H)", "r²SCAN": 341.0, "LAK": 337.0, "HSE06": 356.0}, {"member": "cell 8, site 133, In 13 (5 O and 1 H)", "r²SCAN": 506.0, "LAK": 503.0, "HSE06": 529.0}], "agreement": {"margin": 2.0, "all methods": {"on_each_member's_sign": {"agree": 7, "disagree": 0}, "on_each_pair's_order": {"agree": 21, "disagree": 0}}, "LAK against r²SCAN": {"on_each_member's_sign": {"agree": 7, "disagree": 0}, "on_each_pair's_order": {"agree": 21, "disagree": 0}, "mean_difference": -2.86, "mean_absolute_difference_as_percent_of_the_mean_size": 0.9, "mean_absolute_difference_in_changes_between_members_as_percent_of_their_mean_size": 1.9}, "HSE06 against r²SCAN": {"on_each_member's_sign": {"agree": 7, "disagree": 0}, "on_each_pair's_order": {"agree": 21, "disagree": 0}, "mean_difference": 15.4, "mean_absolute_difference_as_percent_of_the_mean_size": 4.6, "mean_absolute_difference_in_changes_between_members_as_percent_of_their_mean_size": 4.9}}}, {"quantity": "the size of ¹⁷O's C_Q at the most changed O within 4 Å at charge 0, in MHz", "methods_and_checks": ["Plane-wave PAW DFT in VASP 6.6.1, with the potentials In_d, Ga_d_GW, Zn, O and H, at 450 eV, in a periodic amorphous cell of about 72 metal atoms, made self-consistent at the one k-point (¼, ¼, ¼). Each run begins with a rough one in PBEsol, which in a charged cell gives a BRMIX warning, as it starts from neutral atoms. Every run is a single point at a structure that r²SCAN relaxed in our DFT code, in a cell that a learned potential had quenched. A defect's structure is a minimum from a search about one site. It needn't be the lowest there, nor its charge the stable one. The cell has one defect for about 100 O, and a uniform background cancels any charge. Its O are matched to the perfect film's by the least movement, which also names any vacant site, and a distance from the defect is from the nearest of that site and its H. r²SCAN and LAK are meta-GGAs, and HSE06 is a screened hybrid. A quadrupole coupling, as NMR sees it, is C_Q = eQV_zz/h, where V_zz is the largest principal value in size of the electric field gradient at the nucleus, with the atoms at rest and no spin. η is that tensor's asymmetry, from 0 to 1, and near 1 the sign of C_Q means little. Q is 2.85783 for ²H, −25.58 for ¹⁷O, 772 for ¹¹⁵In, 107 for ⁷¹Ga and 122 for ⁶⁷Zn, in mb (Pyykkö, Mol. Phys. 116, 1328, 2018), the last good to 8%. The cores are frozen, so their polarisation is left out. The atoms described are any H, any hydroxyl's O, the nearest metal to any H on metal and, where electrons are trapped, the nearby metal or pair of metals whose spheres gain most s electrons in r²SCAN. Beside an H, those must also match the metals that hold the electrons in our DFT code. If that leaves no O or no metal, the most changed one is added, which is that within 4 Å whose 1s level the defect moves most, up or down. In, Ga and Zn count as bonded to O within 2.65, 2.35 and 2.5 Å, and to H within 2.45, 2.2 and 2.25, and H to O within 1.3. Against PySCF's r²SCAN with all electrons in 11 small molecules, the gradients at In, Ga and Zn were on average 10 to 12% too small with the usual potentials, and 2 to 4% with semicore ones, which free the next s and p shells. With either they were about 4% too small at O, and 3% too large at H. In four cells of amorphous InGaZnO₄, semicore potentials raised In's by 10%, Ga's by 9% and Zn's by 4%. No value here is corrected for that. In five defects' cells with the usual potentials, a cutoff of 600 eV or four k-points moved an element's in r²SCAN by under 1% on average. No larger cell was tried, and no second code has repeated a film. Against seven measured couplings of Zn, Ga and O in crystalline oxides and hydroxides, r²SCAN's median miss was 20%, which misses our bar of 15%, LAK's 20% and HSE06's 18%. r²SCAN's were 20 to 26% too small at three Ga, 43% at the one Zn, and up to 17% too large at three O. With semicore potentials, which we tried afterwards, its median miss was 18%. We found none at In or H, or in a film."], "members": [{"member": "cell 1, site 73, O 133 (InZn3)", "r²SCAN": 2.49, "LAK": 2.37, "HSE06": 2.58}, {"member": "cell 2, site 126, O 80 (In2Zn)", "note": "Its form leaves a lasting rearrangement of the film.", "r²SCAN": 4.29, "LAK": 4.0, "HSE06": 4.48}, {"member": "cell 3, site 109, O 157 (In3Zn)", "r²SCAN": 1.76, "LAK": 1.68, "HSE06": 1.79}, {"member": "cell 4, site 136, O 118 (GaZn2)", "note": "Its form leaves a lasting rearrangement of the film.", "r²SCAN": 5.32, "LAK": 5.01, "HSE06": 5.46}, {"member": "cell 5, site 81, O 150 (GaZn3)", "r²SCAN": 1.85, "LAK": 1.76, "HSE06": 1.95}, {"member": "cell 6, site 116, O 82 (Zn4)", "r²SCAN": 1.76, "LAK": 1.64, "HSE06": 1.85}, {"member": "cell 7, site 108, O 85 (InZn3)", "r²SCAN": 2.78, "LAK": 2.59, "HSE06": 2.87}, {"member": "cell 8, site 133, O 99 (In2Zn2)", "r²SCAN": 1.12, "LAK": 1.01, "HSE06": 1.18}], "agreement": {"margin": 0.02, "all methods": {"on_each_member's_sign": {"agree": 8, "disagree": 0}, "on_each_pair's_order": {"agree": 27, "disagree": 1}}, "LAK against r²SCAN": {"on_each_member's_sign": {"agree": 8, "disagree": 0}, "on_each_pair's_order": {"agree": 27, "disagree": 0, "too_close_to_tell": 1}, "mean_difference": -0.164, "mean_absolute_difference_as_percent_of_the_mean_size": 6.1, "mean_absolute_difference_in_changes_between_members_as_percent_of_their_mean_size": 6.2}, "HSE06 against r²SCAN": {"on_each_member's_sign": {"agree": 8, "disagree": 0}, "on_each_pair's_order": {"agree": 27, "disagree": 0, "too_close_to_tell": 1}, "mean_difference": 0.0988, "mean_absolute_difference_as_percent_of_the_mean_size": 3.7, "mean_absolute_difference_in_changes_between_members_as_percent_of_their_mean_size": 3.4}}}, {"quantity": "the size of ¹⁷O's C_Q at a hydroxyl's O at charge +2, in MHz", "methods_and_checks": ["Plane-wave PAW DFT in VASP 6.6.1, with the potentials In_d, Ga_d_GW, Zn, O and H, at 450 eV, in a periodic amorphous cell of about 72 metal atoms, made self-consistent at the one k-point (¼, ¼, ¼). Each run begins with a rough one in PBEsol, which in a charged cell gives a BRMIX warning, as it starts from neutral atoms. Every run is a single point at a structure that r²SCAN relaxed in our DFT code, in a cell that a learned potential had quenched. A defect's structure is a minimum from a search about one site. It needn't be the lowest there, nor its charge the stable one. The cell has one defect for about 100 O, and a uniform background cancels any charge. Its O are matched to the perfect film's by the least movement, which also names any vacant site, and a distance from the defect is from the nearest of that site and its H. r²SCAN and LAK are meta-GGAs, and HSE06 is a screened hybrid. A quadrupole coupling, as NMR sees it, is C_Q = eQV_zz/h, where V_zz is the largest principal value in size of the electric field gradient at the nucleus, with the atoms at rest and no spin. η is that tensor's asymmetry, from 0 to 1, and near 1 the sign of C_Q means little. Q is 2.85783 for ²H, −25.58 for ¹⁷O, 772 for ¹¹⁵In, 107 for ⁷¹Ga and 122 for ⁶⁷Zn, in mb (Pyykkö, Mol. Phys. 116, 1328, 2018), the last good to 8%. The cores are frozen, so their polarisation is left out. The atoms described are any H, any hydroxyl's O, the nearest metal to any H on metal and, where electrons are trapped, the nearby metal or pair of metals whose spheres gain most s electrons in r²SCAN. Beside an H, those must also match the metals that hold the electrons in our DFT code. If that leaves no O or no metal, the most changed one is added, which is that within 4 Å whose 1s level the defect moves most, up or down. In, Ga and Zn count as bonded to O within 2.65, 2.35 and 2.5 Å, and to H within 2.45, 2.2 and 2.25, and H to O within 1.3. Against PySCF's r²SCAN with all electrons in 11 small molecules, the gradients at In, Ga and Zn were on average 10 to 12% too small with the usual potentials, and 2 to 4% with semicore ones, which free the next s and p shells. With either they were about 4% too small at O, and 3% too large at H. In four cells of amorphous InGaZnO₄, semicore potentials raised In's by 10%, Ga's by 9% and Zn's by 4%. No value here is corrected for that. In five defects' cells with the usual potentials, a cutoff of 600 eV or four k-points moved an element's in r²SCAN by under 1% on average. No larger cell was tried, and no second code has repeated a film. Against seven measured couplings of Zn, Ga and O in crystalline oxides and hydroxides, r²SCAN's median miss was 20%, which misses our bar of 15%, LAK's 20% and HSE06's 18%. r²SCAN's were 20 to 26% too small at three Ga, 43% at the one Zn, and up to 17% too large at three O. With semicore potentials, which we tried afterwards, its median miss was 18%. We found none at In or H, or in a film."], "members": [{"member": "cell 1, site 73, O 81 (InZn2)", "r²SCAN": 6.31, "LAK": 6.57, "HSE06": 6.36}, {"member": "cell 2, site 126, O 80 (InZn)", "r²SCAN": 5.52, "LAK": 5.8, "HSE06": 5.62}, {"member": "cell 3, site 109, O 74 (GaZn)", "r²SCAN": 5.47, "LAK": 5.43, "HSE06": 5.62}, {"member": "cell 4, site 136, O 151 (GaZn2)", "note": "Its form leaves a lasting rearrangement of the film.", "r²SCAN": 4.78, "LAK": 5.1, "HSE06": 4.8}, {"member": "cell 5, site 81, O 159 (InZn2)", "r²SCAN": 6.77, "LAK": 7.05, "HSE06": 6.78}, {"member": "cell 6, site 116, O 91 (InZn2)", "r²SCAN": 3.98, "LAK": 4.22, "HSE06": 4.08}, {"member": "cell 7, site 108, O 143 (In2)", "r²SCAN": 6.79, "LAK": 6.95, "HSE06": 6.86}, {"member": "cell 8, site 133, O 82 (InZn2)", "r²SCAN": 4.57, "LAK": 4.84, "HSE06": 4.64}], "agreement": {"margin": 0.02, "all methods": {"on_each_member's_sign": {"agree": 8, "disagree": 0}, "on_each_pair's_order": {"agree": 26, "disagree": 1, "too_close_to_tell": 1}}, "LAK against r²SCAN": {"on_each_member's_sign": {"agree": 8, "disagree": 0}, "on_each_pair's_order": {"agree": 27, "disagree": 0, "too_close_to_tell": 1}, "mean_difference": 0.221, "mean_absolute_difference_as_percent_of_the_mean_size": 4.2, "mean_absolute_difference_in_changes_between_members_as_percent_of_their_mean_size": 9.2}, "HSE06 against r²SCAN": {"on_each_member's_sign": {"agree": 8, "disagree": 0}, "on_each_pair's_order": {"agree": 26, "disagree": 0, "too_close_to_tell": 2}, "mean_difference": 0.0713, "mean_absolute_difference_as_percent_of_the_mean_size": 1.3, "mean_absolute_difference_in_changes_between_members_as_percent_of_their_mean_size": 4.3}}}, {"quantity": "the size of ⁶⁷Zn's C_Q at the nearest metal to an H on metal at charge 0, in MHz", "methods_and_checks": ["Plane-wave PAW DFT in VASP 6.6.1, with the potentials In_d, Ga_d_GW, Zn, O and H, at 450 eV, in a periodic amorphous cell of about 72 metal atoms, made self-consistent at the one k-point (¼, ¼, ¼). Each run begins with a rough one in PBEsol, which in a charged cell gives a BRMIX warning, as it starts from neutral atoms. Every run is a single point at a structure that r²SCAN relaxed in our DFT code, in a cell that a learned potential had quenched. A defect's structure is a minimum from a search about one site. It needn't be the lowest there, nor its charge the stable one. The cell has one defect for about 100 O, and a uniform background cancels any charge. Its O are matched to the perfect film's by the least movement, which also names any vacant site, and a distance from the defect is from the nearest of that site and its H. r²SCAN and LAK are meta-GGAs, and HSE06 is a screened hybrid. A quadrupole coupling, as NMR sees it, is C_Q = eQV_zz/h, where V_zz is the largest principal value in size of the electric field gradient at the nucleus, with the atoms at rest and no spin. η is that tensor's asymmetry, from 0 to 1, and near 1 the sign of C_Q means little. Q is 2.85783 for ²H, −25.58 for ¹⁷O, 772 for ¹¹⁵In, 107 for ⁷¹Ga and 122 for ⁶⁷Zn, in mb (Pyykkö, Mol. Phys. 116, 1328, 2018), the last good to 8%. The cores are frozen, so their polarisation is left out. The atoms described are any H, any hydroxyl's O, the nearest metal to any H on metal and, where electrons are trapped, the nearby metal or pair of metals whose spheres gain most s electrons in r²SCAN. Beside an H, those must also match the metals that hold the electrons in our DFT code. If that leaves no O or no metal, the most changed one is added, which is that within 4 Å whose 1s level the defect moves most, up or down. In, Ga and Zn count as bonded to O within 2.65, 2.35 and 2.5 Å, and to H within 2.45, 2.2 and 2.25, and H to O within 1.3. Against PySCF's r²SCAN with all electrons in 11 small molecules, the gradients at In, Ga and Zn were on average 10 to 12% too small with the usual potentials, and 2 to 4% with semicore ones, which free the next s and p shells. With either they were about 4% too small at O, and 3% too large at H. In four cells of amorphous InGaZnO₄, semicore potentials raised In's by 10%, Ga's by 9% and Zn's by 4%. No value here is corrected for that. In five defects' cells with the usual potentials, a cutoff of 600 eV or four k-points moved an element's in r²SCAN by under 1% on average. No larger cell was tried, and no second code has repeated a film. Against seven measured couplings of Zn, Ga and O in crystalline oxides and hydroxides, r²SCAN's median miss was 20%, which misses our bar of 15%, LAK's 20% and HSE06's 18%. r²SCAN's were 20 to 26% too small at three Ga, 43% at the one Zn, and up to 17% too large at three O. With semicore potentials, which we tried afterwards, its median miss was 18%. We found none at In or H, or in a film."], "members": [{"member": "cell 1, site 73, Zn 65 (3 O and 1 H)", "r²SCAN": 14.5, "LAK": 14.4, "HSE06": 14.8}, {"member": "cell 2, site 126, Zn 58 (3 O and 1 H)", "note": "Its form leaves a lasting rearrangement of the film.", "r²SCAN": 33.4, "LAK": 34.0, "HSE06": 34.0}, {"member": "cell 3, site 109, Zn 50 (3 O and 2 H)", "r²SCAN": 15.0, "LAK": 15.0, "HSE06": 15.2}, {"member": "cell 5, site 81, Zn 65 (3 O and 1 H)", "r²SCAN": 24.3, "LAK": 24.7, "HSE06": 25.1}, {"member": "cell 6, site 116, Zn 65 (4 O and 1 H)", "r²SCAN": 12.6, "LAK": 13.1, "HSE06": 13.2}, {"member": "cell 7, site 108, Zn 58 (3 O and 1 H)", "r²SCAN": 16.6, "LAK": 16.9, "HSE06": 17.3}, {"member": "cell 8, site 133, Zn 65 (3 O and 1 H)", "r²SCAN": 20.4, "LAK": 20.8, "HSE06": 20.6}], "agreement": {"margin": 0.2, "all methods": {"on_each_member's_sign": {"agree": 7, "disagree": 0}, "on_each_pair's_order": {"agree": 21, "disagree": 0}}, "LAK against r²SCAN": {"on_each_member's_sign": {"agree": 7, "disagree": 0}, "on_each_pair's_order": {"agree": 21, "disagree": 0}, "mean_difference": 0.3, "mean_absolute_difference_as_percent_of_the_mean_size": 1.7, "mean_absolute_difference_in_changes_between_members_as_percent_of_their_mean_size": 3.7}, "HSE06 against r²SCAN": {"on_each_member's_sign": {"agree": 7, "disagree": 0}, "on_each_pair's_order": {"agree": 21, "disagree": 0}, "mean_difference": 0.486, "mean_absolute_difference_as_percent_of_the_mean_size": 2.5, "mean_absolute_difference_in_changes_between_members_as_percent_of_their_mean_size": 3.5}}}, {"quantity": "the size of ⁶⁷Zn's C_Q at the nearest metal to an H on metal at charge +2, in MHz", "methods_and_checks": ["Plane-wave PAW DFT in VASP 6.6.1, with the potentials In_d, Ga_d_GW, Zn, O and H, at 450 eV, in a periodic amorphous cell of about 72 metal atoms, made self-consistent at the one k-point (¼, ¼, ¼). Each run begins with a rough one in PBEsol, which in a charged cell gives a BRMIX warning, as it starts from neutral atoms. Every run is a single point at a structure that r²SCAN relaxed in our DFT code, in a cell that a learned potential had quenched. A defect's structure is a minimum from a search about one site. It needn't be the lowest there, nor its charge the stable one. The cell has one defect for about 100 O, and a uniform background cancels any charge. Its O are matched to the perfect film's by the least movement, which also names any vacant site, and a distance from the defect is from the nearest of that site and its H. r²SCAN and LAK are meta-GGAs, and HSE06 is a screened hybrid. A quadrupole coupling, as NMR sees it, is C_Q = eQV_zz/h, where V_zz is the largest principal value in size of the electric field gradient at the nucleus, with the atoms at rest and no spin. η is that tensor's asymmetry, from 0 to 1, and near 1 the sign of C_Q means little. Q is 2.85783 for ²H, −25.58 for ¹⁷O, 772 for ¹¹⁵In, 107 for ⁷¹Ga and 122 for ⁶⁷Zn, in mb (Pyykkö, Mol. Phys. 116, 1328, 2018), the last good to 8%. The cores are frozen, so their polarisation is left out. The atoms described are any H, any hydroxyl's O, the nearest metal to any H on metal and, where electrons are trapped, the nearby metal or pair of metals whose spheres gain most s electrons in r²SCAN. Beside an H, those must also match the metals that hold the electrons in our DFT code. If that leaves no O or no metal, the most changed one is added, which is that within 4 Å whose 1s level the defect moves most, up or down. In, Ga and Zn count as bonded to O within 2.65, 2.35 and 2.5 Å, and to H within 2.45, 2.2 and 2.25, and H to O within 1.3. Against PySCF's r²SCAN with all electrons in 11 small molecules, the gradients at In, Ga and Zn were on average 10 to 12% too small with the usual potentials, and 2 to 4% with semicore ones, which free the next s and p shells. With either they were about 4% too small at O, and 3% too large at H. In four cells of amorphous InGaZnO₄, semicore potentials raised In's by 10%, Ga's by 9% and Zn's by 4%. No value here is corrected for that. In five defects' cells with the usual potentials, a cutoff of 600 eV or four k-points moved an element's in r²SCAN by under 1% on average. No larger cell was tried, and no second code has repeated a film. Against seven measured couplings of Zn, Ga and O in crystalline oxides and hydroxides, r²SCAN's median miss was 20%, which misses our bar of 15%, LAK's 20% and HSE06's 18%. r²SCAN's were 20 to 26% too small at three Ga, 43% at the one Zn, and up to 17% too large at three O. With semicore potentials, which we tried afterwards, its median miss was 18%. We found none at In or H, or in a film."], "members": [{"member": "cell 2, site 126, Zn 58 (3 O and 1 H)", "r²SCAN": 24.5, "LAK": 24.6, "HSE06": 25.6}, {"member": "cell 3, site 109, Zn 50 (3 O and 1 H)", "r²SCAN": 19.5, "LAK": 19.4, "HSE06": 19.8}, {"member": "cell 4, site 136, Zn 46 (3 O and 1 H)", "note": "Its form leaves a lasting rearrangement of the film.", "r²SCAN": 27.9, "LAK": 27.8, "HSE06": 29.1}, {"member": "cell 5, site 81, Zn 38 (3 O and 1 H)", "r²SCAN": 19.7, "LAK": 20.1, "HSE06": 20.3}, {"member": "cell 6, site 116, Zn 38 (3 O and 1 H)", "r²SCAN": 38.2, "LAK": 38.3, "HSE06": 40.2}, {"member": "cell 8, site 133, Zn 65 (3 O and 1 H)", "r²SCAN": 21.4, "LAK": 21.6, "HSE06": 22.2}], "agreement": {"margin": 0.2, "all methods": {"on_each_member's_sign": {"agree": 6, "disagree": 0}, "on_each_pair's_order": {"agree": 14, "disagree": 0, "too_close_to_tell": 1}}, "LAK against r²SCAN": {"on_each_member's_sign": {"agree": 6, "disagree": 0}, "on_each_pair's_order": {"agree": 14, "disagree": 0, "too_close_to_tell": 1}, "mean_difference": 0.1, "mean_absolute_difference_as_percent_of_the_mean_size": 0.7, "mean_absolute_difference_in_changes_between_members_as_percent_of_their_mean_size": 2.8}, "HSE06 against r²SCAN": {"on_each_member's_sign": {"agree": 6, "disagree": 0}, "on_each_pair's_order": {"agree": 14, "disagree": 0, "too_close_to_tell": 1}, "mean_difference": 1.0, "mean_absolute_difference_as_percent_of_the_mean_size": 4.0, "mean_absolute_difference_in_changes_between_members_as_percent_of_their_mean_size": 8.7}}}, {"quantity": "the size of ⁷¹Ga's C_Q at the nearest metal to an H on metal at charge 0, in MHz", "methods_and_checks": ["Plane-wave PAW DFT in VASP 6.6.1, with the potentials In_d, Ga_d_GW, Zn, O and H, at 450 eV, in a periodic amorphous cell of about 72 metal atoms, made self-consistent at the one k-point (¼, ¼, ¼). Each run begins with a rough one in PBEsol, which in a charged cell gives a BRMIX warning, as it starts from neutral atoms. Every run is a single point at a structure that r²SCAN relaxed in our DFT code, in a cell that a learned potential had quenched. A defect's structure is a minimum from a search about one site. It needn't be the lowest there, nor its charge the stable one. The cell has one defect for about 100 O, and a uniform background cancels any charge. Its O are matched to the perfect film's by the least movement, which also names any vacant site, and a distance from the defect is from the nearest of that site and its H. r²SCAN and LAK are meta-GGAs, and HSE06 is a screened hybrid. A quadrupole coupling, as NMR sees it, is C_Q = eQV_zz/h, where V_zz is the largest principal value in size of the electric field gradient at the nucleus, with the atoms at rest and no spin. η is that tensor's asymmetry, from 0 to 1, and near 1 the sign of C_Q means little. Q is 2.85783 for ²H, −25.58 for ¹⁷O, 772 for ¹¹⁵In, 107 for ⁷¹Ga and 122 for ⁶⁷Zn, in mb (Pyykkö, Mol. Phys. 116, 1328, 2018), the last good to 8%. The cores are frozen, so their polarisation is left out. The atoms described are any H, any hydroxyl's O, the nearest metal to any H on metal and, where electrons are trapped, the nearby metal or pair of metals whose spheres gain most s electrons in r²SCAN. Beside an H, those must also match the metals that hold the electrons in our DFT code. If that leaves no O or no metal, the most changed one is added, which is that within 4 Å whose 1s level the defect moves most, up or down. In, Ga and Zn count as bonded to O within 2.65, 2.35 and 2.5 Å, and to H within 2.45, 2.2 and 2.25, and H to O within 1.3. Against PySCF's r²SCAN with all electrons in 11 small molecules, the gradients at In, Ga and Zn were on average 10 to 12% too small with the usual potentials, and 2 to 4% with semicore ones, which free the next s and p shells. With either they were about 4% too small at O, and 3% too large at H. In four cells of amorphous InGaZnO₄, semicore potentials raised In's by 10%, Ga's by 9% and Zn's by 4%. No value here is corrected for that. In five defects' cells with the usual potentials, a cutoff of 600 eV or four k-points moved an element's in r²SCAN by under 1% on average. No larger cell was tried, and no second code has repeated a film. Against seven measured couplings of Zn, Ga and O in crystalline oxides and hydroxides, r²SCAN's median miss was 20%, which misses our bar of 15%, LAK's 20% and HSE06's 18%. r²SCAN's were 20 to 26% too small at three Ga, 43% at the one Zn, and up to 17% too large at three O. With semicore potentials, which we tried afterwards, its median miss was 18%. We found none at In or H, or in a film."], "members": [{"member": "cell 4, site 136, Ga 23 (3 O and 1 H)", "note": "Its form leaves a lasting rearrangement of the film.", "r²SCAN": 28.3, "LAK": 28.3, "HSE06": 29.1}, {"member": "cell 7, site 108, Ga 35 (3 O and 1 H)", "r²SCAN": 18.8, "LAK": 18.9, "HSE06": 19.2}], "agreement": {"margin": 0.2, "all methods": {"on_each_member's_sign": {"agree": 2, "disagree": 0}, "on_each_pair's_order": {"agree": 1, "disagree": 0}}, "LAK against r²SCAN": {"on_each_member's_sign": {"agree": 2, "disagree": 0}, "on_each_pair's_order": {"agree": 1, "disagree": 0}, "mean_difference": 0.05, "mean_absolute_difference_as_percent_of_the_mean_size": 0.2, "mean_absolute_difference_in_changes_between_members_as_percent_of_their_mean_size": 1.1}, "HSE06 against r²SCAN": {"on_each_member's_sign": {"agree": 2, "disagree": 0}, "on_each_pair's_order": {"agree": 1, "disagree": 0}, "mean_difference": 0.6, "mean_absolute_difference_as_percent_of_the_mean_size": 2.5, "mean_absolute_difference_in_changes_between_members_as_percent_of_their_mean_size": 4.2}}}]}